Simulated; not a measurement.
{"formula": "LaCuSnSe3", "space_group": "P2_1/m", "property": "orbital make-up of the electronic states", "method": {"name": "r²SCAN+rVV10, with Löwdin's projections of the states", "program": "our DFT code", "known_error": "In our tests on 61 crystals, our DFT code and VASP agreed within 0.05 eV on a centre and 1 point on a share nine times in ten, but another choice of orbitals often changes a share by 10 to 60% of itself, and typically moves a centre by 0.1 eV, or by 0.3 for an early metal's d and 0.7 for a metal's p."}, "notes": ["Our DFT code projects the states on free atoms' orbitals, made orthogonal by Löwdin's method, and our own script averages over energy, so counts and shares are approximate.", "A shell's centre is the mean energy of the middle 80% of its filled states, over all its element's atoms, and its marks are the means around their 10% and 90% points. Its count includes its share of the bonds, so a formally empty shell has one too.", "Energies are from the valence-band top, and states are counted down to −12 eV, or −17 for La 5d, Sn 5s, Sn 5p and Se 4p. A shell may have gaps between its marks, so its centre is a mean and needn't be a level. Weight in a distant band can pull a mark far out, and the centre too.", "The shares of the highest filled and the lowest empty state are means over any states that are degenerate with them. Those within 0.3 eV can differ, since a flatter band nearby can outweigh that state.", "The rest of the states lies in shells that aren't named, such as most elements' outer s, or in no orbital, as between the atoms. Most metals' empty p shells aren't projected on, so their neighbours' counts and shares take in part of that weight.", "The d shell of La is wide enough to take in part of the neighbours' states, so its weight in the filled states can be too high.", "The f shell of La is empty in the free atom, so its count is mixed in from other states, and its weight in the filled states depends much on the projection.", "r²SCAN puts the empty f levels of La too low, so their share of the lowest empty states can be too high.", "These states are calculated without spin–orbit coupling, which would split Se 4p and Sn 5p.", "The remaining notes are on the crystal's structure and ground state.", "r²SCAN+rVV10 puts Cu's and Ag's filled d levels too high, so such a compound's gap is typically 0.6 to 1.1 eV too narrow, and can close."], "values": {"filled_shells": {"La 5d": {"electrons_per_atom": 1.9, "centre_eV": null, "lower_mark_eV": null, "upper_mark_eV": -0.8}, "La 4f": {"electrons_per_atom": 0.2, "centre_eV": -1.76, "lower_mark_eV": -3.9, "upper_mark_eV": -0.4}, "Cu 3d": {"electrons_per_atom": 9.7, "centre_eV": -2.14, "lower_mark_eV": -3.6, "upper_mark_eV": -0.9}, "Sn 5s": {"electrons_per_atom": 1.9, "centre_eV": -5.62, "lower_mark_eV": -8.5, "upper_mark_eV": -0.6}, "Sn 5p": {"electrons_per_atom": 1.6, "centre_eV": null, "lower_mark_eV": null, "upper_mark_eV": -1.9}, "Se 4p": {"electrons_per_atom": 4.6, "centre_eV": -2.97, "lower_mark_eV": -5.2, "upper_mark_eV": -0.8}}, "shares_within_0.3_eV_of_the_valence_band_top_percent": {"Se 4p": 50, "Cu 3d": 30, "La 5d": 7, "Sn 5s": 7, "La 4f": 3, "Sn 5p": 1, "the rest": 2}, "shares_within_0.3_eV_of_the_conduction_band_bottom_percent": {"La 5d": 61, "Se 4p": 11, "Sn 5p": 8, "La 4f": 6, "Cu 3d": 2, "the rest": 10}, "shares_of_the_highest_filled_state_percent": {"Se 4p": 56, "Sn 5s": 17, "Cu 3d": 12, "La 4f": 5, "La 5d": 4, "Sn 5p": 3, "the rest": 3}, "shares_of_the_lowest_empty_state_percent": {"La 5d": 60, "Se 4p": 12, "Sn 5p": 10, "La 4f": 3, "Cu 3d": 2, "the rest": 12}}, "structure": {"cell": {"a": 8.808, "b": 4.034, "c": 8.862, "beta": 98.77}, "sites": [["La", "2e", 0.1564, 0.25, 0.2265], ["Cu", "2e", 0.0739, 0.25, 0.575], ["Sn", "2e", 0.6496, 0.25, 0.1636], ["Se", "2e", 0.1046, 0.25, 0.8619], ["Se", "2e", 0.6023, 0.25, 0.8438], ["Se", "2e", 0.7924, 0.25, 0.51]], "relaxed_in": "r²SCAN+rVV10", "starting_structure": "a calculated one from the Alexandria database"}, "ground_state": {"method": "r²SCAN+rVV10", "program": "our DFT code", "energy_above_hull_meV_per_atom": 76, "magnetic_order": "none"}, "notes_on_the_results": {"notes": ["Part of La 5d lies far down, among the s bands, which pull its lower mark down to −11.2 eV, and can pull its centre too, which comes out at −3.52 eV, so neither is given as a value.", "Part of Sn 5p lies far down, among the s bands, which pull its lower mark down to −12.5 eV, and can pull its centre too, which comes out at −4.49 eV, so neither is given as a value."]}, "run_times": {"this_property": ["Our DFT code, r²SCAN+rVV10 single point with density of states (12 atoms, 54 k-points, 686-point k-mesh for the density of states): 44 s on 16 vCPUs (AMD EPYC)."]}}